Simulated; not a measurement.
{"formula": "Na2Ca2ReO6", "space_group": "C2/m", "property": "refractive index and optical absorption", "method": {"name": "r²SCAN by independent particles, moved to HSE06's gap, without excitons, local fields, phonons or spin–orbit coupling", "program": "dft", "known_error": "We have no test on magnets, and in our tests on 54 other crystals with direct gaps over 1.2 eV, it missed the refractive index measured below the gap by 3% on average."}, "notes": ["Spin–orbit coupling, which is left out, may change the gap and this spectrum.", "The onsets share the error of HSE06's gap. In our one test on a magnet of a 4d or 5d metal HSE06's gap was about 2 eV wider than the measured one, and in 44 magnetic insulators of 3d metals it missed by 0.7 eV on average.", "The remaining notes are on the crystal's structure and ground state.", "The magnetic orders were compared without spin–orbit coupling, which is strong on Re, and can change which is lowest.", "r²SCAN can choose the wrong magnetic order, or give one to a crystal that really has none."], "caution": "Some of these results are doubtful; see the notes after them.", "values": {"refractive_index_at_long_wavelengths": 1.96, "electronic_permittivity": 3.85, "refractive_index_at_589_nm": 1.84, "refractive_index_at_589_nm_by_polarisation": {"along b": 1.62, "at 22° from a": 1.89, "at 40° from c": 1.98}, "birefringence_at_long_wavelengths": 0.203, "birefringence_at_589_nm": 0.363, "abbe_number": null, "onset_of_direct_absorption_at_1_per_μm_eV": 1.73, "onset_above_band_gap_eV": 0.24, "onset_of_direct_absorption_at_10_per_μm_eV": 1.84, "direct_absorption_at_589_nm_per_μm": 0.26, "efficiency_of_an_ideal_solar_cell_0.5_μm_thick_by_direct_absorption_percent": 14.0}, "structure": {"cell": {"a": 5.786, "b": 9.678, "c": 5.787, "beta": 107.55}, "sites": [["Na", "4g", 0, 0.1552, 0], ["Ca", "4h", 0, 0.3387, 0.5], ["Re", "2c", 0, 0, 0.5], ["O", "4i", 0.2174, 0, 0.2988], ["O", "8j", 0.1938, 0.1452, 0.6934]], "relaxed_in": "r²SCAN", "starting_structure": "a calculated one from the Alexandria database"}, "ground_state": {"method": "r²SCAN", "program": "dft", "energy_above_hull_meV_per_atom": 82, "magnetic_order": "antiferromagnetic"}, "notes_on_the_results": {"notes": ["Every transition is moved up by 1.19 eV, which makes the least direct gap 1.50 eV, as in HSE06. The band gap in HSE06 is 1.48 eV, and without phonons nothing is absorbed between the two.", "The transition across r²SCAN's least direct gap is forbidden or nearly so: its Kane energy 2|p|²/m is under 0.01 eV. No transition at that point up to 3.0 eV higher has a mean Kane energy of 1 eV.", "Some polarisation reaches 1 per μm at 1.54 eV, and each has done so by 2.15 eV. But they don't all reach it at once until 4.42 eV.", "Up to 9 eV, the mean ε₂, smoothed by 0.1 eV, has peaks of 1.8 at 1.9 eV, 0.27 at 2.7 eV, 5.8 at 5.2 eV and 2.4 at 6.4 eV.", "Light of 589 nm lies above the direct gap, so the index there is the real part of a complex one, which we haven't tested and which can change fast with the wavelength. The mean index rises by 0.0801 from 656 to 486 nm, for an Abbe number of 10.6, which doesn't count, since the crystal absorbs at or near those wavelengths.", "Sunlight (AM1.5G) offers 29.6 mA/cm² above the band gap of 1.48 eV, of which a film 500 nm thick on a mirror, with no reflection at its front, absorbs 13.1. With only the radiative loss of a perfect absorber with that gap, a film's efficiency would be 14.0%. That is as uncertain as the absorption near the edge.", "The shift exceeds the gap that it corrects, so the strength of the absorption near the edge is uncertain. Where that absorption is strong, the index is uncertain too, even at long wavelengths. In a magnet one shift for all transitions is crude, and those within an ion's own shell, which colour many such crystals, are missing. If p, d or f levels of Re form a band edge, spin–orbit coupling mixes them, which can brighten a weak or forbidden transition, though not one that parity forbids, and can shrink the spread between polarisations.", "HSE06 can hold up moments and open a false gap in a compound of a 4d or 5d metal that is really a metal, as many ruthenates and molybdates are.", "The remaining notes are on the crystal's structure and ground state.", "Without a U, the gap in r²SCAN of a compound with moments on an open d shell can be several times too narrow."]}, "run_times": {"this_property": ["HSE06 single point with band energies (22 atoms, 30 k-points, bands at 6 k-points, spin-polarised): 2.4 min on 16 vCPUs (Intel Xeon).", "r²SCAN single point with independent-particle optics (22 atoms, 147 k-points, 186 bands, k·p interpolation between the k-points, spin-polarised): 74 s on 16 vCPUs (Intel Xeon).", "r²SCAN single point with independent-particle optics (22 atoms, 147 k-points, 1 k-point for the optics, 56 empty bands, spin-polarised): 89 s on 16 vCPUs (Intel Xeon).", "Together these used 82 vCPU-minutes."]}}